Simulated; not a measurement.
{"formula": "C4H8ClN", "space_group": "P2_1/c", "property": "effective masses", "method": {"name": "r²SCAN+rVV10 without spin–orbit coupling or phonons, as the bare bands' conductivity masses, averaged over each edge's carriers at 300 K", "program": "The DFT code and BoltzTraP2 26.3.1"}, "notes": ["A carrier's mass is the harmonic mean over directions.", "The distance to the next band is the least at one k-point, among the states within 0.1 eV of the edge.", "Values are capped at 50 mₑ. A heavier mass is only rough, and the interpolation's noise can make it far too light.", "Coordinates of k are in the reciprocal axes of the conventional cell.", "The remaining notes are on the crystal's structure and ground state.", "In a crystal of molecules, the gap in r²SCAN+rVV10 was typically 35 to 45% narrower than by G₀W₀ in our tests."], "caution": "Some of these results are doubtful; see the notes after them.", "values": {"electron_mass_mₑ": 2.3, "electron_masses_by_direction_mₑ": {"at 7° from a": 1.3, "at 7° from the normal to the ab plane": 3.8, "along b": 3.9}, "electron_density_of_states_mass_mₑ": 5.9, "effective_density_of_conduction_states_at_300_K_per_cm3": 3.6e+20, "conduction_bottom_at": "near k = (0.51, 0.37, −0.28)", "distance_to_the_next_conduction_band_eV": 0.0, "hole_mass_mₑ": 7.9, "hole_masses_by_direction_mₑ": {"along c": 4.0, "along b": 9.1, "normal to the bc plane": "over 50"}, "hole_density_of_states_mass_mₑ": 9.5, "effective_density_of_valence_states_at_300_K_per_cm3": 7.3e+20, "valence_top_at": "zone-boundary point k = (0.5, 0, 0)", "distance_to_the_next_valence_band_eV": 0.0}, "structure": {"cell": {"a": 10.344, "b": 5.559, "c": 11.824, "beta": 123.28}, "sites": [["C", "4e", 0.0587, 0.1374, 0.1596], ["C", "4e", 0.102, 0.6212, 0.3831], ["C", "4e", 0.1901, 0.1622, 0.191], ["C", "4e", 0.196, 0.6763, 0.982], ["H", "4e", 0.1122, 0.6304, 0.2956], ["H", "4e", 0.1506, 0.0524, 0.9322], ["H", "4e", 0.1555, 0.5014, 0.9332], ["H", "4e", 0.1889, 0.6826, 0.0705], ["H", "4e", 0.305, 0.1824, 0.2141], ["H", "4e", 0.3777, 0.7147, 0.9509], ["H", "4e", 0.4103, 0.6479, 0.5883], ["H", "4e", 0.4213, 0.5489, 0.0865], ["N", "4e", 0.3608, 0.6993, 0.0296], ["Cl", "4e", 0.4826, 0.7029, 0.3441]], "relaxed_in": "r²SCAN+rVV10", "starting_structure": "a measured one from the Crystallography Open Database"}, "ground_state": {"method": "r²SCAN+rVV10", "program": "dft", "energy_above_hull_meV_per_atom": 250, "magnetic_order": "none"}, "notes_on_the_results": {"notes": ["Holes, whose edge lies at the zone-boundary point k = (0.5, 0, 0): 3.95 mₑ along c, 9.10 along b and 68 normal to the bc plane, with a harmonic mean of 7.94. Their density-of-states mass, with all bands and valleys, is 9.48 mₑ. At the edge's own wavevector, the next band lies 0.05 eV lower. Among the states within 0.1 eV of the edge, that vertical distance falls to zero.", "The remaining notes are on the crystal's structure and ground state.", "Its volume ends 7% smaller than in the measured structure from which it began. The calculation leaves out thermal and zero-point expansion."], "on_the_method": {"known_error": "We have no test on crystals of molecules or on bands as narrow as its holes', whose masses depend strongly on the functional, and whose real carriers often hop as small polarons."}}, "run_times": {"this_property": ["r²SCAN+rVV10 single point with band energies, 7 runs (56 atoms, 16 k-points): from 8 s (bands at 1 k-point) to 55 s (bands at 320 k-points) on 16 vCPUs (AMD EPYC), summing to 3.5 min.", "BoltzTraP2, band interpolation and Boltzmann transport (56 atoms, 16 bands, 519 irreducible k-points): 15 s on 4 vCPUs (AMD EPYC).", "Together these used 56 vCPU-minutes."]}}